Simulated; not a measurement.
{"formula": "NiIr4", "space_group": "I4/m", "property": "relaxed structure and formation energy", "method": {"name": "r²SCAN", "program": "dft", "known_error": "On magnetic metals in our tests, it missed measured formation enthalpies by 0.08 eV per atom and volumes by 2% on average. Its competing phases and elements may have used one too. Put on one zero, their energies agreed within 0.13 meV per atom in nine of ten, but about one magnetic run in fifty ended in another state."}, "notes": ["A learned potential took the relaxation's first steps, and DFT finished it. No distortion of lower symmetry was looked for, except any that an order of spins or orbitals brings, so the crystal may be unstable against one.", "The values with spin–orbit coupling rest on a further run, with no atom moved and the spins started along c. All the others leave it out.", "The hull is built from a list of measured and predicted phases of these elements, in the same method. Most of those were relaxed by a learned potential and then loosely by DFT, which in a few left the potential's cell as it was.", "In our tests the cohesive energies of 22 transition metals missed by 0.4 eV per atom on average, and a compound carries its elements' errors in proportion.", "The states at the Fermi level are averaged over about 0.1 eV.", "The formation energy is relative to ferromagnetic fcc Ni and fcc Ir.", "Our list of phases has no other structure of this formula, so none was compared.", "r²SCAN can give a metal moments that are too large, or that the real one lacks, and can choose the wrong order."], "values": {"formation_energy_eV_per_atom": 0.008, "energy_above_hull_meV_per_atom": 17, "cohesive_energy_eV_per_atom": 6.62, "band_gap_eV": 0.0, "states_at_fermi_level_per_eV_per_atom": 1.01, "unenhanced_sommerfeld_coefficient_mJ_per_K2_per_mol_of_atoms": 2.39, "density_g_per_cm3": 20.23, "volume_Å3_per_atom": 13.58, "magnetic_order": "ferromagnetic", "kind_of_order_is_decided_in_this_method": true, "net_moment_μB_per_formula_unit": 1.21, "formation_energy_with_spin_orbit_eV_per_atom": -0.001, "band_gap_with_spin_orbit_eV": 0.0, "states_at_fermi_level_with_spin_orbit_per_eV_per_atom": 1.09, "dimensions_of_bonding": 3, "is_polar": false, "nearest_neighbours_Å": {"Ir–Ir": 2.66, "Ni–Ir": 2.67}, "neighbours": {"Ni": "12 Ir (8 at 2.67 and 4 at 2.68 Å) [cuboctahedron]", "Ir": "9 Ir at 2.66 to 2.71 Å and 3 Ni (2 at 2.67 and 1 at 2.68 Å) [cuboctahedron]"}, "shortest_distances_of_other_pairs_Å": {"Ni–Ni": 3.78}, "lowest_mixture_of_other_formulas": [{"formula": "Ir", "share_of_atoms": 0.6}, {"formula": "NiIr", "space_group": "I4_1/amd", "share_of_atoms": 0.4, "formation_energy_eV_per_atom": -0.021, "structure_is_from": "Alexandria"}], "energy_above_that_mixture_meV_per_atom": 17}, "structure": {"cell": {"a": 5.993, "c": 3.783}, "sites": [["Ni", "2a", 0, 0, 0], ["Ir", "8h", 0.2016, 0.3983, 0]], "relaxed_in": "r²SCAN", "before_relaxation": {"source": "a calculated one from the Alexandria database", "space_group": "I4/m", "cell": {"a": 6.037, "c": 3.817}, "sites": [["Ni", "2a", 0, 0, 0], ["Ir", "8h", 0.2012, 0.3982, 0]]}}, "notes_on_the_results": {"notes": ["The relaxed crystal is itself among the listed phases, one from Alexandria."]}, "run_times": {"relaxation_and_ground_state": ["The learned potential PET-OMat, first guess at the structure, which DFT may not use (5 atoms): 7 s on 4 vCPUs (AMD EPYC).", "r²SCAN single point, 7 runs: from 6 s (5 atoms, 160 k-points, spin-polarised) to 22 s (5 atoms, 1,440 k-points, spin-polarised) on 4 vCPUs (AMD EPYC), summing to 1.7 min.", "r²SCAN single point, 6 runs (spin-polarised): from 9 s (20 atoms, 192 k-points, light settings) to 46 s (20 atoms, 384 k-points, light settings) on 16 vCPUs (AMD EPYC), summing to 1.9 min.", "r²SCAN relaxation, 2 runs (spin-polarised): 11 s (5 atoms, 648 k-points, 6 steps) and 42 s (10 atoms, 720 k-points, 5 steps) on 16 vCPUs (AMD EPYC).", "r²SCAN single point with band energies (5 atoms, 1,440 k-points, bands at 414 k-points, spin-polarised): 15 s on 16 vCPUs (AMD EPYC).", "r²SCAN single point with density of states (5 atoms, 360 k-points, 2,880-point k-mesh for the density of states, spin-polarised): 11 s on 16 vCPUs (AMD EPYC).", "r²SCAN+SOC single point with density of states (5 atoms, 360 k-points, 2,880-point k-mesh for the density of states): 51 s on 16 vCPUs (AMD EPYC).", "Together these used 72 vCPU-minutes."]}}